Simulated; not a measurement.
{"stack_from_the_bottom_up": "Mo(110) | Cu3Al(100)", "subject": "The electrical resistance and the adhesion of a clean, sharp join of two conductors, as at the floor of a via in a chip's wiring.", "series": ["Sharp joins with Mo(110) (what changes is the other conductor, and with it the match of the lattices)", "Sharp joins with Cu3Al(100) (what changes is the other conductor, and with it the match of the lattices)"], "method": {"structure": "Plane-wave PAW r²SCAN in our DFT code, at 0 K, with a smooth cutoff centred on 450 eV and no spin–orbit coupling. The slab has 110 atoms and 70 Å², with vacuum beyond it and a dipole correction. Its crystals share one plane lattice, at which each bulk was relaxed along the normal. Each lead's outer planes keep that bulk's spacing, and the upper ones move as one block. The rest was relaxed with 12 k-points in the plane and 0.2 eV of Gaussian smearing, without spin.", "search": "The learned potentials PET-MAD-XS and PET-MAD proposed forms, in 360 relaxations and short anneals. Those varied each crystal's translation and twin, and the number of each lead's atoms at its face (by whole formula units), which come from or go to its bulk. 2 of 2 independent searches ended within 0.01 J/m² of PET-MAD's lowest. r²SCAN relaxed 3 forms, and the lowest that kept both leads' crystals whole is given. The faces, their terminations and orientation, and the repeat were chosen, and not searched. The interfaces were kept sharp, so mixing and reaction weren't tried.", "resistance": "Landauer transmission at zero bias between two semi-infinite perfect crystals, from plane-wave PAW DFT in our DFT code, in r²SCAN, PBEsol and LAK (the meta-GGA of Lebeda, Aschebrock and Kümmel), all on one structure. The junction's potential comes from a slab of 232 atoms, with about 15 Å or more of each crystal, k-points that span 38 Å or more, a Gaussian smearing of 0.1 eV and no search for lower electronic states. Each crystal's potential comes from a bulk run of its own. The plane waves fade out smoothly around 450 eV in r²SCAN, 360 eV in PBEsol and 570 eV in LAK. The conductance per area, G, is averaged over the electrons' energies at 300 K, with the atoms at rest, and is summed over 68 inequivalent k-points in r²SCAN, on a fixed mesh of 22×6. With G₁ and G₂ the perfect crystals' ballistic conductances, the specific resistance is 1/G − (1/G₁ + 1/G₂)/2, a formula that takes the arriving electrons' directions to be randomised. 1 fΩ m² is 10⁻¹⁵ Ω m².", "adhesion": "The work of adhesion parts two materials. A bare lead is left with a perfect, pure face, for which any atoms come from or go to its bulk. Each half keeps the stack's plane lattice, and was shaken and relaxed by r²SCAN, with no search for reconstructions. The energies are single points with 26 k-points and 0.15 eV of smearing, extrapolated to none, each with a search for lower electronic states, which tries other magnetic orders in r²SCAN only. PBEsol and RPBE use r²SCAN's structures, scaled evenly to their own mean volume of the two leads."}, "checks_and_errors": {"resistance": "This method missed its lab check. On sharp joins of 27 pairs of elemental metals, the main method differed from the resistances measured in cold, mostly sputtered multilayers by a factor of 1.8 on average, with 16 too high, and several off by over threefold. A magnet counted by a quarter of the sum of its two spins' resistances. Without the 4 pairs that mix most in those samples the mean factor was 1.6. Where two pairs' measurements differ by over 75%, it ordered them rightly 83% of the time. Through a layer of h-BN it was many orders of magnitude under the one measurement, whose transferred sheet may not have been in clean contact. We found no usable measurement for a conducting liner, a residue or a compound's join. As a second code, SIESTA with TBtrans repeated 88 of our smaller junctions in PBEsol, on the same structures and by the same formula. Of those, 53 had a liner or residue, and 81 were drawn at random. It gave no result on 2 more. It hadn't finished 2 more. Our DFT code's whole resistance differed from SIESTA's by a median 1.9%, and by at most 17%.", "adhesion": "Works of adhesion missed our lab check, on 12 similar pairs, nearly all with Cu. Clean cells at 0 K differed from the measurements, most of which were made hot, by 99% of their size on average (10 too high).", "our_tests_of_these_stacks": "In 12 stacks, longer leads with refined k-points moved the resistance by under 4%, but by 9% through graphene. In eight, denser k-points moved the work by under 1%. Relaxing 4 Å more of each lead moved the work by up to 3%, and the resistance by up to 4% in six joins and by 5, 9 and 21% through three crystalline films. In 12 joins drawn at random, a search of twice the effort from another seed found a form over 0.01 J/m² lower once, by 0.02 J/m². Another orientation can change both values far more. ", "limits": "A real join is often rough, mixed or contaminated. A small repeat has no widely spaced misfit dislocations, and fixes the crystals' orientation and strain."}, "layers_in_r²SCAN": {"lower Mo": {"crystal": "bcc", "surface_cells": 10, "principal_strains_in_the_plane_percent": [0.2, -1.1], "strain_along_the_normal_percent": 0.3}, "upper Cu3Al": {"crystal": "space group Pmmn", "axes_of_its_indices_A": [4.2, 5.1, 4.5], "surface_cells": 3, "principal_strains_in_the_plane_percent": [1.1, -0.2], "strain_along_the_normal_percent": -0.2, "least_angle_between_its_closest_rows_and_those_of_the_crystal_below_deg": 5}, "atoms_added_to_the_lower_and_the_upper_lead's_perfect_face": [0, 0]}, "resistance": {"by_method": {"r²SCAN": {"specific_resistance_fOhm_m2": 1.59, "conductance_per_fOhm_m2": 0.4026, "perfect_crystal's_ballistic_conductance_per_fOhm_m2": {"lower Mo": 1.19, "upper Cu3Al": 1.06}, "percent_of_channels_reflected": {"lower Mo": 66.1, "upper Cu3Al": 61.9}, "percent_that_must_reflect_for_want_of_a_channel_at_the_same_wavevector_of_this_cell": {"lower Mo": 19.0, "upper Cu3Al": 10.0}, "change_in_the_resistance_on_every_other_k_point_percent": 3.2}, "PBEsol": {"specific_resistance_fOhm_m2": 1.52, "conductance_per_fOhm_m2": 0.4167, "perfect_crystal's_ballistic_conductance_per_fOhm_m2": {"lower Mo": 1.22, "upper Cu3Al": 1.06}, "percent_of_channels_reflected": {"lower Mo": 65.9, "upper Cu3Al": 60.7}, "percent_that_must_reflect_for_want_of_a_channel_at_the_same_wavevector_of_this_cell": {"lower Mo": 20.0, "upper Cu3Al": 7.0}, "change_in_the_resistance_on_every_other_k_point_percent": 2.4}, "LAK": {"specific_resistance_fOhm_m2": 1.68, "conductance_per_fOhm_m2": 0.3861, "perfect_crystal's_ballistic_conductance_per_fOhm_m2": {"lower Mo": 1.13, "upper Cu3Al": 1.06}, "percent_of_channels_reflected": {"lower Mo": 65.8, "upper Cu3Al": 63.6}, "percent_that_must_reflect_for_want_of_a_channel_at_the_same_wavevector_of_this_cell": {"lower Mo": 18.0, "upper Cu3Al": 13.0}, "change_in_the_resistance_on_every_other_k_point_percent": 2.0}}, "range_across_methods_as_percent_of_their_mean": 9.8, "what_it_adds_to_a_via_of_10_by_10_nm_in_r²SCAN_ohm": 15.9, "specific_resistance_if_the_join_scattered_every_electron_at_random_from_r²SCAN's_leads_fOhm_m2": 0.894}, "adhesion": {"lower Mo | upper Cu3Al": {"work_of_adhesion_J_m2": {"r²SCAN": 3.68, "PBEsol": 3.88, "RPBE": 2.99}, "work_functions_of_the_parted_faces_in_r²SCAN_eV": {"lower half": 4.56, "upper half": 4.85}}}, "other_low_forms": [{"r²SCAN_energy_over_the_given_form_J_m2": 0.01, "r²SCAN_specific_resistance_fOhm_m2": 1.64}], "with_copper_for_comparison": {"Cu(111) | Mo(110)": {"specific_resistance_fOhm_m2": {"r²SCAN": 1.46, "PBEsol": 1.39, "LAK": 1.53}, "work_of_adhesion_J_m2": {"r²SCAN": 3.58, "PBEsol": 3.82, "RPBE": 2.85}}, "Cu(111) | Cu3Al(100)": {"specific_resistance_fOhm_m2": {"r²SCAN": 0.268, "PBEsol": 0.265, "LAK": 0.269}, "work_of_adhesion_J_m2": {"r²SCAN": 3.05, "PBEsol": 3.19, "RPBE": 2.24}}}, "bonds_and_charges_in_r²SCAN": {"lower Mo | upper Cu3Al": {"spacing_of_the_two_first_layers_A": 2.29, "their_ranges_of_heights_A": [0.05, 0.14], "pairs_of_the_two_materials": {"Mo-Al": {"shortest_A": 2.7, "within_3.19_A": {"per_nm2": 11.5, "mean_A": 2.81}}, "Mo-Cu": {"shortest_A": 2.66, "within_3.32_A": {"per_nm2": 35.9, "mean_A": 2.8}}}, "atoms_at_the_interface": {"lower Mo": {"Mo": {"atoms": 10, "mean_bader_charge_e": 0.02}}, "upper Cu3Al": {"Al": {"atoms": 3, "mean_bader_charge_e": 1.46}, "Cu": {"atoms": 9, "mean_bader_charge_e": -0.51}}}}, "the leads' deeper relaxed planes": {"lower Mo": {"Mo": {"atoms": 20, "mean_bader_charge_e": 0.02}}, "upper Cu3Al": {"Al": {"atoms": 6, "mean_bader_charge_e": 1.65}, "Cu": {"atoms": 18, "mean_bader_charge_e": -0.56}}}, "net_bader_charge_e_per_nm2": {"lower Mo": 0.6, "upper Cu3Al": -0.6}}, "structure": {"about": "The relaxed slab. Its first 20 atoms and its next 24 are perfect crystal, which the lower and the upper lead continue.", "cell_A": [[4.4665, 0.0, 0.0], [0.0, 15.5848, 0.0], [0.0, 0.0, 33.0]], "atoms_A": [["Mo", 0.0, 9.351, 8.734], ["Mo", 2.233, 7.792, 8.734], ["Mo", 0.0, 6.234, 8.734], ["Mo", 2.233, 4.675, 8.734], ["Mo", 0.0, 3.117, 8.734], ["Mo", 2.233, 1.558, 8.734], ["Mo", 0.0, 0.0, 8.734], ["Mo", 2.233, 14.026, 8.734], ["Mo", 0.0, 12.468, 8.734], ["Mo", 2.233, 10.909, 8.734], ["Mo", 0.0, 7.792, 6.5], ["Mo", 2.233, 6.234, 6.5], ["Mo", 0.0, 4.675, 6.5], ["Mo", 2.233, 3.117, 6.5], ["Mo", 0.0, 1.558, 6.5], ["Mo", 2.233, 0.0, 6.5], ["Mo", 0.0, 14.026, 6.5], ["Mo", 2.233, 12.468, 6.5], ["Mo", 0.0, 10.909, 6.5], ["Mo", 2.233, 9.351, 6.5], ["Al", 1.818, 12.299, 23.991], ["Al", 1.818, 7.104, 23.991], ["Al", 1.818, 1.909, 23.991], ["Cu", 1.806, 14.897, 23.991], ["Cu", 1.806, 9.702, 23.991], ["Cu", 1.806, 4.507, 23.991], ["Cu", 4.055, 13.602, 23.991], ["Cu", 4.055, 8.408, 23.991], ["Cu", 4.055, 3.213, 23.991], ["Cu", 4.055, 10.996, 23.991], ["Cu", 4.055, 5.801, 23.991], ["Cu", 4.055, 0.606, 23.991], ["Al", 3.314, 14.897, 26.079], ["Al", 3.314, 9.702, 26.079], ["Al", 3.314, 4.507, 26.079], ["Cu", 3.325, 12.299, 26.079], ["Cu", 3.325, 7.104, 26.079], ["Cu", 3.325, 1.909, 26.079], ["Cu", 1.077, 13.594, 26.079], ["Cu", 1.077, 8.399, 26.079], ["Cu", 1.077, 3.204, 26.079], ["Cu", 1.077, 11.005, 26.079], ["Cu", 1.077, 5.81, 26.079], ["Cu", 1.077, 0.615, 26.079], ["Mo", 4.436, 14.012, 15.408], ["Mo", 2.179, 12.47, 15.401], ["Mo", 4.404, 10.936, 15.384], ["Mo", 2.178, 9.356, 15.405], ["Mo", 4.452, 7.794, 15.435], ["Mo", 2.264, 6.238, 15.432], ["Mo", 0.069, 4.672, 15.398], ["Mo", 2.295, 3.096, 15.395], ["Mo", 0.043, 1.556, 15.42], ["Mo", 2.236, 0.007, 15.425], ["Mo", 4.44, 12.467, 13.192], ["Mo", 2.202, 10.912, 13.188], ["Mo", 4.442, 9.347, 13.2], ["Mo", 2.227, 7.787, 13.207], ["Mo", 0.015, 6.238, 13.207], ["Mo", 2.264, 4.677, 13.199], ["Mo", 0.031, 3.113, 13.194], ["Mo", 2.253, 1.56, 13.201], ["Mo", 0.003, 0.004, 13.2], ["Mo", 2.218, 14.024, 13.194], ["Mo", 4.453, 10.908, 10.965], ["Mo", 2.223, 9.349, 10.969], ["Mo", -0.002, 7.791, 10.972], ["Mo", 2.24, 6.234, 10.972], ["Mo", 0.013, 4.676, 10.969], ["Mo", 2.246, 3.118, 10.968], ["Mo", 0.008, 1.56, 10.97], ["Mo", 2.234, 0.0, 10.967], ["Mo", 4.46, 14.028, 10.965], ["Mo", 2.222, 12.467, 10.967], ["Al", 3.392, 14.89, 17.768], ["Al", 3.582, 9.671, 17.697], ["Al", 3.079, 4.509, 17.687], ["Cu", 3.603, 12.308, 17.652], ["Cu", 3.306, 7.096, 17.746], ["Cu", 3.152, 1.872, 17.682], ["Cu", 1.269, 13.611, 17.689], ["Cu", 1.217, 8.36, 17.721], ["Cu", 0.858, 3.174, 17.649], ["Cu", 1.379, 10.992, 17.632], ["Cu", 0.938, 5.83, 17.706], ["Cu", 1.028, 0.595, 17.734], ["Al", 1.915, 12.3, 19.771], ["Al", 1.809, 7.068, 19.838], ["Al", 1.754, 1.932, 19.816], ["Cu", 1.827, 14.916, 19.828], ["Cu", 1.886, 9.686, 19.785], ["Cu", 1.715, 4.491, 19.814], ["Cu", 4.132, 13.607, 19.815], ["Cu", 4.1, 8.368, 19.806], ["Cu", 3.97, 3.213, 19.797], ["Cu", 4.155, 10.992, 19.783], ["Cu", 4.001, 5.768, 19.829], ["Cu", 4.028, 0.646, 19.817], ["Al", 3.328, 14.886, 21.902], ["Al", 3.345, 9.698, 21.887], ["Al", 3.276, 4.494, 21.903], ["Cu", 3.363, 12.289, 21.891], ["Cu", 3.325, 7.101, 21.911], ["Cu", 3.3, 1.901, 21.906], ["Cu", 1.108, 13.578, 21.904], ["Cu", 1.091, 8.403, 21.902], ["Cu", 1.036, 3.193, 21.905], ["Cu", 1.12, 11.001, 21.889], ["Cu", 1.056, 5.804, 21.915], ["Cu", 1.068, 0.606, 21.905]]}, "run_times": ["r²SCAN relaxation of a bulk crystal, in our DFT code (1 atoms): 4 s on 8 vCPUs (AMD EPYC).", "r²SCAN relaxation of a bulk crystal, in our DFT code (8 atoms): 21 s on 16 vCPUs (AMD EPYC).", "r²SCAN relaxation of the bulk crystals on their common plane lattice, in our DFT code (8 atoms): 132 s on 16 vCPUs (Intel Xeon).", "search for the stack's forms with the learned potentials PET-MAD-XS and PET-MAD, 2 runs (110 atoms): 297 to 471 s each on 16 vCPUs (AMD EPYC, Intel Xeon).", "r²SCAN relaxation of the stack, in our DFT code, 3 runs (110 atoms): 375 to 1,260 s each on 16 vCPUs (AMD EPYC, Intel Xeon).", "r²SCAN single point, in our DFT code, 2 runs (110 atoms): 1,133 to 1,305 s each on 32 vCPUs (Intel Xeon).", "r²SCAN relaxation of one of the parted halves, in our DFT code, 2 runs (50 to 60 atoms): 157 to 168 s each on 16 vCPUs (Intel Xeon).", "r²SCAN single point, in our DFT code, 2 runs (50 to 60 atoms): 677 to 2,143 s each on 16 vCPUs (Intel Xeon).", "PBEsol relaxation of a bulk crystal, in our DFT code (1 atoms): 6 s on 8 vCPUs (AMD EPYC).", "PBEsol relaxation of a bulk crystal, in our DFT code (8 atoms): 45 s on 16 vCPUs (Intel Xeon).", "PBEsol single point, in our DFT code, 2 runs (50 to 60 atoms): 364 to 1,128 s each on 16 vCPUs (Intel Xeon).", "RPBE relaxation of a bulk crystal, in our DFT code (1 atoms): 6 s on 8 vCPUs (AMD EPYC).", "RPBE relaxation of a bulk crystal, in our DFT code (8 atoms): 24 s on 16 vCPUs (AMD EPYC).", "RPBE single point, in our DFT code, 2 runs (50 to 60 atoms): 440 to 598 s each on 16 vCPUs (AMD EPYC, Intel Xeon).", "PBEsol single point, in our DFT code (110 atoms): 30 s on one H100.", "RPBE single point, in our DFT code (110 atoms): 34 s on one H100.", "r²SCAN transmission in our DFT code, 2 runs (232 atoms): 105 to 108 s each on one H100.", "PBEsol transmission in our DFT code (232 atoms): 97 s on one H100.", "LAK transmission in our DFT code (232 atoms): 182 s on one H100."]}